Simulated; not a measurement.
{"formula": "Y3ScZn2", "space_group": "P4/mmm", "property": "magnetic ground state among collinear orders", "method": {"name": "r²SCAN", "program": "dft", "known_error": "On metals with no moment on V to Ni or in an f shell in our tests, it told rightly whether a magnet has a net moment or is an antiferromagnet in 4 of 7, gave moments to 7 of 18 that have no magnetic order, and made weak magnets' moments several times too large. Its competing phases and elements may have used any of our builds. Put on one zero, their energies agreed within 0.13 meV per atom in nine of ten, but about one magnetic run in fifty ended in another state."}, "notes": ["The moments are spins alone, and a site's is that within a sphere whose radius is about 0.4 of its atom's shortest bond.", "A label such as Y1 counts that element's sites, in the structure's order.", "The polarisation is averaged over about 0.1 eV.", "r²SCAN can give a metal moments that are too large, or that the real one lacks, and can choose the wrong order."], "caution": "Some of these results are doubtful; see the notes after them.", "structure": {"cell": {"a": 3.553, "c": 11.898}, "sites": [["Y", "1a", 0, 0, 0], ["Y", "2g", 0, 0, 0.2998], ["Sc", "1d", 0.5, 0.5, 0.5], ["Zn", "2h", 0.5, 0.5, 0.1507]], "relaxed_in": "r²SCAN", "starting_structure": "a calculated one from the Alexandria database"}, "values": {"magnetic_order": "ferromagnetic", "kind_of_order_is_decided_in_this_method": true, "net_moment_μB_per_formula_unit": 2.3, "magnetisation_T": 0.18, "site_moments_μB": {"Y1": 0.08, "Y2": 0.23, "Sc": 0.76}, "spin_polarisation_at_fermi_level_percent": 39, "list_of_orders": [{"order": "parallel spins", "energy_meV_per_magnetic_atom": 0}, {"order": "spins opposed in none of the Sc–Sc pairs at 3.55 Å, none at 5.03 Å and half at 11.90 Å", "energy_meV_per_magnetic_atom": 14.8}, {"order": "spins opposed in none of the Sc–Sc pairs at 3.55 Å, none at 5.03 Å and all at 11.90 Å", "energy_meV_per_magnetic_atom": 24}, {"order": "spins opposed in half of the Sc–Sc pairs at 3.55 Å, half at 5.03 Å and all at 11.90 Å (0.6 μB on Sc)", "energy_meV_per_magnetic_atom": 61}]}, "ground_state": {"method": "r²SCAN", "program": "dft", "energy_above_hull_meV_per_atom": 46}, "notes_on_the_results": {"notes": ["By their coarse meshes of k-points, the list's energies can be several meV off.", "This is the lowest state found from nine collinear starts. The list's distances and energies, per Sc, are from rougher runs with fewer k-points, on the structure relaxed from parallel spins. With the two compared states relaxed and with the full k-points, the best other state of short period (spins opposed in none of the pairs at 3.55 Å, none at 5.03 Å and all at 11.90 Å) lies 24 meV per Sc higher. An order that turns over less often, as with two layers up and two down, or unevenly, as with one spin in four, lies closer to parallel spins, at +12.7 meV per Sc with the full k-points, but isn't counted as the best other state. The list leaves out further states, from +89 up."]}}